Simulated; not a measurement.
{"formula": "Pu3Ir4P4", "space_group": "Immm", "property": "relaxed structure and formation energy", "method": {"name": "r²SCAN", "program": "dft", "known_error": "On compounds of Pa to Cm in our tests, with or without rVV10, it missed over 50 measured formation enthalpies by 0.07 to 0.08 eV per atom and 147 volumes by 2.2% on average."}, "notes": ["A learned potential took the relaxation's first steps, and DFT finished it. No distortion of lower symmetry was looked for, except any that an order of spins or orbitals brings, so the crystal may be unstable against one.", "The values with spin–orbit coupling rest on a further run, with no atom moved and the spins started along c. All the others leave it out. With Pa to Cm we haven't tested the coupling's effect on the formation energy against measurement, and it can differ much between functionals and between programs.", "The hull is built from a list of measured and predicted phases of these elements, in the same method. Most of those were relaxed by a learned potential and then loosely by DFT, which in a few left the potential's cell as it was.", "In our tests the cohesive energies of 22 transition metals missed by 0.4 eV per atom on average, and a compound carries its elements' errors in proportion.", "In our tests the cohesive energies of Th to Cm missed by up to 1 eV per atom.", "The density takes Pu's mass number as 244.", "The states at the Fermi level are averaged over about 0.1 eV.", "A label such as Pu1 counts that element's sites, in the structure's order.", "Our list of phases has no other structure of this formula, so none was compared.", "A partly filled 5f shell has several states in r²SCAN, and a calculation can end in one that is up to 0.1 eV per atom above the lowest, with another gap and another ranking of the magnetic orders. In our tests, r²SCAN's volumes for metals with moments on plutonium ran from 6% too small to 10% too large.", "The moments on plutonium are the spins alone, without the orbital moment, which opposes the spin and is usually as large or larger. The real moments on plutonium, and their order, may be quite different, and in many such metals they vanish. With five 5f electrons plutonium's real moment is about 1 μB at most, and with six it is zero, so a larger spin here doesn't mean a larger real moment.", "Plutonium has no stable isotope, so this crystal is radioactive.", "DFT can miss strong correlation in the 5f bands of plutonium, so the real states at the Fermi level may be quite different.", "r²SCAN can give a metal moments that are too large, or that the real one lacks, and can choose the wrong order."], "caution": "Some of these results are doubtful; see the notes after them.", "values": {"formation_energy_eV_per_atom": -1.111, "energy_above_hull_meV_per_atom": 0, "cohesive_energy_eV_per_atom": 5.82, "band_gap_eV": 0.0, "states_at_fermi_level_per_eV_per_atom": 0.54, "unenhanced_sommerfeld_coefficient_mJ_per_K2_per_mol_of_atoms": 1.27, "density_g_per_cm3": 13.97, "volume_Å3_per_atom": 17.56, "magnetic_order": "ferrimagnetic", "kind_of_order_is_decided_in_this_method": false, "net_moment_μB_per_formula_unit": 5.31, "formation_energy_with_spin_orbit_eV_per_atom": -1.097, "band_gap_with_spin_orbit_eV": 0.0, "states_at_fermi_level_with_spin_orbit_per_eV_per_atom": 0.82, "dimensions_of_bonding": 3, "is_polar": false, "nearest_neighbours_Å": {"Ir–P": 2.3, "P–P": 2.33, "Pu–P": 3.02}, "neighbours": {"Pu1": "8 P at 3.06 Å and 4 Ir at 3.08 Å", "Pu2": "6 P (2 at 3.02 and 4 at 3.08 Å) and 8 Ir (4 at 3.03, 2 at 3.23 and 2 at 3.30 Å) [PuP₆ trigonal prism]", "Ir1": "4 P (2 at 2.37 and 2 at 2.47 Å), 4 Ir at 2.83 Å and 4 Pu (2 at 3.23 and 2 at 3.30 Å) [IrP₄ tetrahedron]", "Ir2": "3 P (1 at 2.30 and 2 at 2.35 Å) and 6 Pu (4 at 3.03 and 2 at 3.08 Å) [IrP₃ trigonal plane]", "P1": "1 P at 2.33 Å, 2 Ir at 2.35 Å and 6 Pu (2 at 3.02 and 4 at 3.06 Å)", "P2": "5 Ir (1 at 2.30, 2 at 2.37 and 2 at 2.47 Å) and 4 Pu at 3.08 Å"}, "shortest_distances_of_other_pairs_Å": {"Pu–Pu": 3.96}, "lowest_mixture_of_other_formulas": [{"formula": "PuIrP", "space_group": "I4_1md", "share_of_atoms": 0.545, "formation_energy_eV_per_atom": -1.153, "structure_is_by_analogy": true}, {"formula": "PuIr2P2", "space_group": "P4/nmm", "share_of_atoms": 0.455, "formation_energy_eV_per_atom": -1.012, "structure_is_by_analogy": true}], "energy_above_that_mixture_meV_per_atom": -23}, "structure": {"cell": {"a": 3.96, "b": 4.049, "c": 24.089}, "sites": [["Pu", "2a", 0, 0, 0], ["Pu", "4j", 0.5, 0, 0.3571], ["Ir", "4i", 0, 0, 0.2474], ["Ir", "4j", 0.5, 0, 0.098], ["P", "4i", 0, 0, 0.4516], ["P", "4j", 0.5, 0, 0.1936]], "relaxed_in": "r²SCAN", "before_relaxation": {"source": "a guess, made by putting other elements into another crystal's structure, and relaxing or resizing it with learned potentials", "space_group": "Immm", "cell": {"a": 3.951, "b": 4.029, "c": 24.395}, "sites": [["Pu", "2a", 0, 0, 0], ["Pu", "4j", 0.5, 0, 0.3559], ["Ir", "4i", 0, 0, 0.2475], ["Ir", "4j", 0.5, 0, 0.0988], ["P", "4i", 0, 0, 0.4509], ["P", "4j", 0.5, 0, 0.1937]]}}, "notes_on_the_results": {"notes": ["Through its 8 P, Pu1 shares faces with 4 Pu, edges with 8 Pu and 4 Ir, and corners with 8 Pu and 8 Ir. Through its 6 P, Pu2 shares faces with 2 Pu, edges with 4 Pu and 8 Ir, and corners with 8 Pu (Pu–P–Pu 133 to 135°) and 8 Ir. Through its 4 P, Ir1 shares edges with 4 Pu and 4 Ir, and corners with 8 Pu and 8 Ir (Ir–P–Ir 110 to 125°). Through its 3 P, Ir2 shares edges with 6 Pu, and corners with 4 Pu and 6 Ir (Ir–P–Ir 119 to 125°).", "The formation energy is relative to distorted δ-Pu (not its usual form, antiferromagnetic in r²SCAN, unlike the real metal), fcc Ir and black P (measured enthalpies usually start from red P or else from white P, which lies higher).", "The relaxed crystal is itself among the listed phases, one built by analogy with a form of Ce₃Ir₄P₄.", "The magnetic order is undecided, since the lowest states are too close to rank with confidence.", "Spin–orbit coupling's change in the states at the Fermi level is so large that it may come from a sharp peak in the density of states, and is then unreliable."]}, "run_times": {"relaxation_and_ground_state": ["The learned potential PET-OMat, first guess at the structure, which DFT may not use (11 atoms): 8 s on 4 vCPUs (Intel Xeon).", "r²SCAN single point, 5 runs (11 atoms, spin-polarised): from 29 s (49 k-points) to 1.9 min (200 k-points, light settings) on 4 vCPUs (AMD EPYC), summing to 5.3 min.", "r²SCAN single point, 17 runs (spin-polarised): from 41 s to 19 min (both of those: 11 atoms, 560 k-points) on 16 vCPUs, summing to 82 min.", "r²SCAN relaxation, with its SCF unconverged (11 atoms, 200 k-points, spin-polarised): 81 s on 16 vCPUs (Intel Xeon).", "r²SCAN relaxation, 8 runs (spin-polarised): from 2.2 min (11 atoms, 560 k-points, 6 steps) to 26 min (22 atoms, 98 k-points, 7 steps) on 16 vCPUs, summing to 65 min.", "r²SCAN relaxation (22 atoms, 264 k-points, spin-polarised, 3 steps): 4.9 min on 32 vCPUs (AMD EPYC).", "r²SCAN single point with band energies (11 atoms, 560 k-points, bands at 206 k-points, spin-polarised): 5.1 min on 16 vCPUs (Intel Xeon).", "r²SCAN single point with density of states (11 atoms, 128 k-points, 1,024-point k-mesh for the density of states, spin-polarised): 4.8 min on 16 vCPUs (Intel Xeon).", "r²SCAN+SOC single point with density of states (11 atoms, 128 k-points, 1,024-point k-mesh for the density of states): 13 min on 16 vCPUs (Intel Xeon).", "Together these used 48 vCPU-hours."]}}